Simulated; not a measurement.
{"formula": "Rb2PtNpO6", "space_group": "I4/mmm", "property": "optical response and colour of a metal", "method": {"name": "r²SCAN", "program": "dft", "known_error": "In our tests on 21 metals, its reflectance near 633 nm missed the measured one by 4 percentage points in the median, but by 19 to 28 in copper, TiN and AuAl₂, and in an earlier test by 38 in VN."}, "notes": ["The spectrum is that of independent particles, without local fields or spin–orbit coupling. The free electrons' damping isn't calculated, but taken as 0.1 eV. The transitions between bands are smeared by 0.1 eV, and their lifetimes, which would smooth peaks and dips, are left out.", "A reflectance is a flat surface's at normal incidence, and the colour is that of its mirror reflection in daylight. They and ε are means over polarisations. The film is free-standing and has that mean ε, and the sunlight is AM1.5G. The sphere is far smaller than the wavelength, and a value for a range is a mean over photon energy.", "The lowest plasmon is taken as the first energy at which ε₁ rises through zero with an ε₂ under 2, or under 5 if that zero is sharp. The strongest peak of energy loss can lie far higher. Over 8 eV ε₁ often grazes zero, so the plasmon can be many eV wide, and another zero could have counted. Its energy hasn't been tested against measurement.", "The remaining notes are on the crystal's structure and ground state.", "A partly filled 5f shell has several states in r²SCAN, and a calculation can end in one that is up to 0.1 eV per atom above the lowest, with another gap and another ranking of the magnetic orders.", "The ground state's moments on neptunium are the spins alone, without the orbital moments that spin–orbit coupling brings. The real moments on neptunium, and their order, may be quite different, or they may vanish.", "r²SCAN puts the filled 5f levels of neptunium too high and the empty ones too low, which can close a gap, and then makes its magnetic order unreliable.", "Without a U, r²SCAN can turn an insulating oxide or halide with moments into a metal.", "The magnetic orders were compared without spin–orbit coupling, which is strong on Pt, and can change which is lowest.", "r²SCAN can give a metal moments that are too large, or that the real one lacks, and can choose the wrong order."], "caution": "Some of these results are doubtful; see the notes after them.", "values": {"unscreened_plasma_energy_of_free_electrons_eV": 1.64, "polarisation_of_plasmon_and_onset": "across c", "lowest_plasmon_eV": 21.45, "interband_onset_eV": null, "reflectance_percent": {"450 nm": 18, "550 nm": 22, "633 nm": 29, "650 nm": 28}, "permittivity_at_633_nm": {"ε1": 3.7, "ε2": 6.8}, "interband_ε2": {"0.5 eV": 5.9, "0.75 eV": 8.7, "1 eV": 5.9, "1.25 eV": 1.9, "1.5 eV": 3.0, "2 eV": 6.8, "3 eV": 2.0, "5 eV": 2.6}, "colour_CIELAB": {"L*": 57, "a*": 4, "b*": 10, "C*": 11}, "sunlight_absorbed_by_an_opaque_piece_percent": 75, "daylight_through_a_10_nm_film_percent": 67, "width_of_hyperbolic_range_eV": null, "absorption_of_a_small_sphere_in_water_um2_per_um3": {"400 to 700 nm": 18, "700 to 1350 nm": 7.6}, "mean_interband_ε2_from_800_to_2500_nm": 5.2}, "structure": {"cell": {"a": 5.739, "c": 10.24}, "sites": [["Rb", "4d", 0, 0.5, 0.25], ["Pt", "2a", 0, 0, 0], ["Np", "2b", 0, 0, 0.5], ["O", "4e", 0, 0, 0.3199], ["O", "8h", 0.2372, 0.2372, 0]], "relaxed_in": "r²SCAN", "starting_structure": "a calculated one from the Alexandria database"}, "ground_state": {"method": "r²SCAN", "program": "dft", "energy_above_hull_meV_per_atom": 91, "magnetic_order": "ferrimagnetic"}, "notes_on_the_results": {"notes": ["The free electrons' plasma energy is 1.64 eV (2.0 across c and 0.1 along c). The plasmon is given for light polarised across c, where the crystal conducts best. That polarisation's ε₁ first rises through zero at 0.56 eV, but with an ε₂ of 12 that is too damped to count as a plasmon. The lowest zero that is sharp, or has little loss, is the plasmon at 21.45 eV.", "Up to 8 eV, the mean ε₂ of the transitions between bands has local peaks of 9.5 at 0.8 eV, 6.8 at 2.0 eV, 2.9 at 5.1 eV and 5.2 at 6.2 eV. For light polarised across c, the ε₂ of the transitions between bands is already over 1 at 0.3 eV, the lowest energy that is looked at, so no onset is given. A clear window, in which it stays under 1 just above the plasmon, is looked for only where the plasmon lies under 5 eV.", "At 633 nm, by axis, ε is 3.2 + 9.8i across c and 4.6 + 0.77i along c. Depending on the polarisation, it reflects 37% across c and 14% along c, a contrast of 24 points by the unrounded values.", "Between 0.5 and 5 eV, a small sphere of it in water absorbs with its most prominent peak at 2.68 eV, where its cross-section for each volume is 26 μm² per μm³ and ε is −0.54 + 4.4i for the polarisation that absorbs most. The sphere's plasmon needs ε₁ near −3.5 and a small ε₂.", "From 0.3 eV, the lowest energy that is looked at, to 0.50 eV the crystal is hyperbolic: ε₁ is negative for one polarisation and positive for another, and in both larger in size than ε₂. The loss matters least at 0.44 eV, where ε is −8.3 + 13i across c and 4.3 + 0.24i along c. Its upper end is set by the negative ε₁, and just beyond it ε is −9.7 + 10i across c.", "These are the figures of the magnetic order that is given, and can change much with that order. The plasma energy and colour can be far off if the moments are false. Correlation, which makes the electrons of a narrow f band heavier, is left out, so the real plasma energies are probably lower. Its magnetic order, with its orbitals, has less symmetry than the structure, and so adds to any difference between polarisations. Domains, or warmth, would average that part out. r²SCAN misplaces the f levels of Np, so the transitions from or to them are unreliable.", "The order of its spins splits polarisations that the structure makes alike, so its contrast between polarisations and any hyperbolic range may owe something to that order, and aren't given as values.", "The remaining notes are on the crystal's structure and ground state.", "A distortion to a lower symmetry strains the crystal by up to 0.3% and shifts atoms by up to 0.03 Å, which is averaged out in the structure that is given.", "Spin–orbit coupling takes the ground state's density of states at the Fermi level from 0.23 to 0.29 per eV per atom."]}, "run_times": {"this_property": ["r²SCAN single point with independent-particle optics (10 atoms, 600 k-points, 68 empty bands, k·p interpolation between the k-points, spin-polarised): 11 min on 16 vCPUs (Intel Xeon)."]}}